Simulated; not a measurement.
{"formula": "ScCoCu", "space_group": "Imma", "property": "Bader charges", "method": {"name": "r²SCAN, with Bader's analysis of the density", "program": "our DFT code", "known_error": "In our tests on over 100 crystals, our DFT code's and VASP's mean charges of an element differed by 0.01 e in the median, and by about 0.3 e at most, in perchlorates, where our DFT code's match a calculation with all the electrons."}, "notes": ["A Bader charge is not an oxidation state: in a salt it's usually smaller, and in an alloy it also counts how the atoms share the space.", "Our own script averages the atoms' charges, and gives any maximum of the density on a bond between two like atoms of a non-metal or metalloid to those atoms.", "Electrons between the atoms, as in an electride, count as an atom's unless the density has a maximum there.", "The remaining notes are on the crystal's structure and ground state.", "r²SCAN puts the magnetic metals Cr, Fe and Co too low in energy beside many of their compounds, so one that has been made can seem unstable, most of all where that element is among its competing phases.", "r²SCAN can give a metal moments that are too large, or that the real one lacks, and can choose the wrong order."], "structure": {"cell": {"a": 4.868, "b": 4.815, "c": 7.264}, "sites": [["Sc", "4e", 0, 0.25, 0.6274], ["Co", "4a", 0, 0, 0], ["Cu", "4c", 0.25, 0.25, 0.25]], "relaxed_in": "r²SCAN", "starting_structure": "a calculated one from the Alexandria database"}, "values": {"mean_charges_e": {"Sc": 1.49, "Co": -0.76, "Cu": -0.73}, "mean_basin_volumes_Å3": {"Sc": 11.1, "Co": 16.0, "Cu": 15.4}}, "ground_state": {"method": "r²SCAN", "program": "our DFT code", "energy_above_hull_meV_per_atom": 43, "magnetic_order": "ferromagnetic"}, "run_times": {"this_property": ["Our DFT code, r²SCAN single point with Bader charges (6 atoms, 1,024 k-points, spin-polarised): 98 s on 4 vCPUs (AMD EPYC)."]}}